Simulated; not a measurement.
{"material": "amorphous SiO₂/largely crystalline HfO₂ with an oxide layer of Ti", "family": "dipole layers between amorphous silica and largely crystalline hafnia", "design": {"dopant": "Ti", "codopant": null, "share": 50}, "added_cations_1e14_per_cm2": {"Ti": 7.26}, "method": "Learned potentials made this structure. NEP89 quenched the two films, and PET-MAD relaxed them, and then, with every mass set to 25 u, melted the middle of the stack at 5000 K, held it at 3200 K for 4.5 ps, cooled it to 1400 K in 9 ps and then to 100 K, and relaxed it. r²SCAN at 500 eV (PAW, Γ point, dipole correction) then relaxed it for up to 12 steps, towards 0.12 eV/Å. Atoms tagged 0 stayed where the potentials put them, and those tagged 2 moved as one body. The undoped stacks' and crystalline oxides' values were calculated beforehand in the DFT code, with the same PAW files. A threshold shift is the vacuum step of a blank, which is the same stack with a layer of HfO₂, less this stack's.", "check_against_measurements": "This method missed its check: for six elements, differences between mean shifts were 0.32 V off, where 0.25 was allowed and predicting no change gives 0.44. That supports a large change's direction, and not its size. The other quantities are unchecked. Measured with Ti alone, in other stacks: about +0.25 V for 1 nm of its oxide (Maeng et al., Applied Physics Letters 96, 082905, 2010).", "limits": "There is no silicon channel, gate metal or fixed charge, and the layer was put at the interface by hand. The potentials have no explicit long-range electrostatics. PET-MAD's energies favour large dipoles more than r²SCAN's do, so it probably exaggerates differences between layers. The slab's free faces can set its gap. The melt's height is fixed by an assumed volume for each oxide, which the added thickness mostly repeats.", "note": "This is one small glass. Its step scatters from glass to glass by 0.6 to 1.2 V, depending on the layer, so only the mean of many is a prediction. A state's shares are as the DFT code divides it among the atoms, and another division would give other shares.", "zero_of_the_shifts": "The blank only adds HfO₂ to HfO₂, which should shift nothing, yet its vacuum step lies 0.26 ± 0.05 V from that of the stack with no layer, for an unknown cause. So the zero of these shifts is unsure by about that much, and those from the blank were mostly more negative than the measured ones. This layer's mean shift is negative from the blank and positive from the stack with no layer, so the calculation doesn't show which way it moves a threshold.", "threshold_shift_of_all_cells_V": {"mean": -0.029, "standard_error": 0.062, "cells": 127, "mean_from_the_stack_with_no_layer": 0.234}, "r2SCAN": {"vacuum_step_hafnia_less_silica_eV": -1.665, "slab_gap_eV": 3.421, "highest_filled_state_shares": {"Si": 0.01, "O": 0.95, "Hf": 0.01, "Ti": 0.03}, "lowest_empty_state_shares": {"Si": 0.0, "O": 0.19, "Hf": 0.03, "Ti": 0.78}, "threshold_shift_V": 0.192, "largest_force_left_eV_per_angstrom": 0.086, "dopants": {"Ti": {"effective_coordination_number": 4.13, "oxygen_bond_angstrom": 1.856, "share_of_its_oxygens_on_Si": 0.24, "share_of_its_oxygens_on_Hf": 0.48}}, "Si_O_Si_bridges": 45, "oxygens_on_one_Si": 6, "O_O_bonds": 0}, "structure_from_the_learned_potentials": {"cell_angstrom": [10.5, 10.5, 29.0], "elements": "Si Si O O O O O Si O O Si O O O Si O O O Si O O Si Si O O O O Si O O O O Si O Si O Si O Si O O O O O Si O Si Si Si O O Si Si O O O O O O Si O O O O O Si O Si Si O Si O O O O Hf O Hf Hf Hf O O O O O O Hf Hf Hf O O O Hf Hf Hf O O O O O Hf O O O O Hf Hf O O Hf O Hf O O O Hf Hf O O O Hf Hf O O Hf O Hf Hf O Hf O Hf O O O O O O O O O O O O O Ti O Ti Ti O O Ti O O O O Ti O O O O O Ti O O Ti Ti O", "tags": "000111010100000011001001000110110001111011011111100000000101101100010110222122122112112112122112112122221111222212121212121111222122111111112222111111111111111111111111", "positions_angstrom": [[7.484, 8.54, 6.355], [7.099, 0.85, 6.344], [1.597, 6.34, 6.013], [5.202, 0.148, 12.084], [5.252, 5.354, 12.251], [8.982, 8.676, 11.738], [4.735, 9.194, 9.022], [1.678, 9.155, 11.671], [6.748, 2.186, 5.478], [6.4, 9.027, 16.103], [2.865, 2.581, 6.48], [6.34, 3.605, 7.588], [8.898, 7.745, 6.402], [1.711, 3.65, 6.044], [1.023, 4.974, 6.655], [5.766, 0.5, 7.244], [2.882, 6.145, 12.88], [8.344, 4.585, 12.816], [5.43, 6.338, 6.119], [4.28, 2.982, 5.84], [5.865, 2.704, 11.395], [6.027, 9.98, 8.494], [9.657, 0.68, 8.174], [9.944, 2.853, 11.506], [5.428, 6.012, 7.734], [2.886, 7.628, 7.97], [1.308, 4.886, 8.257], [4.456, 6.538, 13.101], [1.461, 6.153, 10.558], [9.919, 5.189, 6.463], [6.365, 0.48, 9.771], [0.442, 5.066, 12.746], [6.574, 5.019, 8.371], [10.076, 2.051, 8.968], [5.82, 3.424, 6.047], [1.652, 2.981, 10.24], [5.384, 1.206, 10.882], [4.86, 6.651, 14.695], [1.431, 6.226, 12.186], [6.456, 7.503, 5.689], [3.894, 1.462, 10.253], [9.96, 4.634, 9.808], [7.07, 8.876, 7.903], [0.937, 7.814, 12.363], [5.398, 4.247, 11.032], [6.465, 4.854, 9.961], [9.781, 3.865, 12.744], [4.331, 9.626, 12.983], [9.413, 10.127, 11.137], [3.097, 2.569, 8.08], [2.08, 8.963, 5.884], [1.762, 10.338, 6.714], [2.645, 7.499, 6.365], [8.332, 1.097, 7.364], [2.472, 10.2, 8.158], [7.482, 9.965, 5.544], [10.321, 6.966, 8.414], [2.477, 8.717, 10.334], [4.007, 6.961, 5.676], [0.507, 5.776, 9.328], [2.74, 9.77, 12.701], [2.395, 1.121, 5.96], [9.287, 10.228, 9.48], [3.988, 4.075, 10.217], [0.201, 0.15, 7.044], [9.241, 6.435, 7.292], [7.943, 5.784, 7.984], [0.049, 3.114, 10.059], [3.154, 8.936, 8.892], [0.539, 10.242, 11.387], [3.142, 2.786, 9.676], [5.884, 4.93, 5.391], [5.556, 4.067, 21.592], [5.559, 7.568, 21.586], [8.084, 0.574, 21.786], [0.18, 7.57, 19.476], [8.081, 7.572, 21.783], [4.3, 0.567, 23.17], [5.311, 0.586, 19.377], [9.55, 4.07, 23.181], [2.83, 7.564, 21.777], [4.502, 10.064, 14.538], [1.516, 5.925, 19.961], [0.309, 0.58, 21.588], [9.404, 2.307, 19.561], [1.834, 0.734, 18.132], [4.301, 4.065, 23.175], [8.044, 2.093, 17.962], [2.773, 9.467, 17.948], [5.59, 2.319, 23.549], [3.839, 2.687, 15.837], [0.306, 4.068, 21.598], [9.55, 7.571, 23.17], [7.942, 5.654, 18.108], [0.136, 3.982, 19.45], [3.15, 2.313, 23.604], [1.053, 2.649, 16.285], [6.885, 0.365, 18.139], [0.342, 9.322, 23.532], [6.954, 0.685, 14.459], [1.718, 9.318, 22.065], [0.308, 7.566, 21.588], [2.834, 0.57, 21.779], [3.151, 9.315, 23.59], [6.784, 3.963, 17.906], [0.232, 0.641, 19.473], [5.388, 3.986, 19.454], [6.775, 5.671, 19.85], [8.4, 5.826, 23.603], [9.553, 0.571, 23.173], [5.561, 0.578, 21.59], [1.714, 2.318, 22.078], [1.654, 9.372, 16.226], [5.589, 9.318, 23.537], [6.2, 1.957, 16.553], [6.966, 5.82, 22.075], [2.703, 2.498, 17.453], [8.081, 4.071, 21.795], [1.565, 7.362, 17.786], [3.151, 5.82, 23.601], [5.395, 7.616, 19.524], [6.968, 9.322, 22.073], [1.365, 2.375, 19.993], [9.506, 5.863, 19.415], [8.132, 9.288, 18.454], [6.632, 2.299, 19.894], [4.299, 7.565, 23.165], [1.714, 5.815, 22.077], [8.403, 9.321, 23.601], [2.889, 5.842, 18.361], [0.34, 5.822, 23.549], [6.966, 2.321, 22.08], [4.203, 9.286, 19.529], [9.463, 9.202, 19.912], [6.918, 7.554, 18.187], [6.706, 9.273, 20.01], [6.302, 4.143, 14.764], [0.117, 7.362, 14.772], [1.503, 9.265, 19.737], [9.348, 3.963, 17.701], [8.402, 2.32, 23.609], [5.59, 5.819, 23.542], [0.342, 2.317, 23.552], [2.83, 4.066, 21.792], [1.725, 4.21, 18.124], [5.666, 0.202, 15.783], [4.174, 2.295, 19.121], [0.442, 8.113, 16.303], [9.963, 3.269, 15.837], [4.236, 5.865, 19.805], [8.757, 1.93, 16.026], [7.732, 5.323, 14.409], [9.529, 7.927, 17.6], [7.016, 6.11, 16.265], [9.868, 2.746, 13.953], [4.324, 0.159, 17.363], [9.357, 8.146, 13.498], [9.379, 0.366, 17.974], [4.283, 7.416, 17.576], [9.332, 9.75, 14.414], [8.674, 0.672, 12.169], [9.205, 4.943, 15.326], [5.706, 7.359, 16.219], [7.953, 7.146, 13.89], [4.723, 8.074, 12.594], [5.415, 3.529, 16.19], [8.64, 0.922, 14.031], [4.279, 4.463, 17.634]]}, "structure_after_r2SCAN": {"cell_angstrom": [10.5, 10.5, 29.0], "elements": "Si Si O O O O O Si O O Si O O O Si O O O Si O O Si Si O O O O Si O O O O Si O Si O Si O Si O O O O O Si O Si Si Si O O Si Si O O O O O O Si O O O O O Si O Si Si O Si O O O O Hf O Hf Hf Hf O O O O O O Hf Hf Hf O O O Hf Hf Hf O O O O O Hf O O O O Hf Hf O O Hf O Hf O O O Hf Hf O O O Hf Hf O O Hf O Hf Hf O Hf O Hf O O O O O O O O O O O O O Ti O Ti Ti O O Ti O O O O Ti O O O O O Ti O O Ti Ti O", "tags": "000111010100000011001001000110110001111011011111100000000101101100010110222122122112112112122112112122221111222212121212121111222122111111112222111111111111111111111111", "positions_angstrom": [[7.484, 8.54, 6.355], [7.099, 0.85, 6.344], [1.597, 6.34, 6.013], [5.19, 0.06, 12.071], [5.311, 5.249, 12.207], [9.013, 8.5, 11.61], [4.735, 9.194, 9.022], [1.696, 9.062, 11.674], [6.748, 2.186, 5.478], [6.581, 8.686, 16.019], [2.865, 2.581, 6.48], [6.34, 3.605, 7.588], [8.898, 7.745, 6.402], [1.711, 3.65, 6.044], [1.023, 4.974, 6.655], [5.766, 0.5, 7.244], [2.914, 6.016, 12.83], [8.405, 4.409, 12.717], [5.43, 6.338, 6.119], [4.28, 2.982, 5.84], [5.899, 2.62, 11.389], [6.027, 9.98, 8.494], [9.657, 0.68, 8.174], [9.993, 2.71, 11.448], [5.428, 6.012, 7.734], [2.886, 7.628, 7.97], [1.308, 4.886, 8.257], [4.488, 6.418, 13.003], [1.492, 6.106, 10.527], [9.919, 5.189, 6.463], [6.392, 0.444, 9.777], [0.497, 4.921, 12.687], [6.574, 5.019, 8.371], [10.076, 2.051, 8.968], [5.82, 3.424, 6.047], [1.692, 2.972, 10.236], [5.389, 1.136, 10.883], [4.895, 6.462, 14.584], [1.462, 6.115, 12.148], [6.456, 7.503, 5.689], [3.905, 1.409, 10.247], [9.98, 4.611, 9.835], [7.07, 8.876, 7.903], [0.963, 7.703, 12.339], [5.455, 4.154, 10.995], [6.516, 4.8, 9.952], [9.847, 3.707, 12.682], [4.361, 9.478, 12.936], [9.436, 9.984, 11.073], [3.097, 2.569, 8.08], [2.08, 8.963, 5.884], [1.762, 10.338, 6.714], [2.645, 7.499, 6.365], [8.332, 1.097, 7.364], [2.472, 10.2, 8.158], [7.482, 9.965, 5.544], [10.321, 6.966, 8.414], [2.497, 8.673, 10.332], [4.007, 6.961, 5.676], [0.5, 5.763, 9.321], [2.762, 9.647, 12.717], [2.395, 1.121, 5.96], [9.325, 10.171, 9.436], [4.048, 4.016, 10.186], [0.201, 0.15, 7.044], [9.241, 6.435, 7.292], [7.943, 5.784, 7.984], [0.094, 3.093, 10.036], [3.154, 8.936, 8.892], [0.543, 10.13, 11.391], [3.174, 2.744, 9.67], [5.884, 4.93, 5.391], [5.648, 3.627, 21.39], [5.65, 7.128, 21.384], [8.176, 0.134, 21.584], [0.256, 7.138, 19.277], [8.173, 7.132, 21.581], [4.392, 0.128, 22.968], [5.391, 0.171, 19.192], [9.641, 3.63, 22.98], [2.922, 7.124, 21.575], [4.603, 9.757, 14.511], [1.609, 5.49, 19.77], [0.401, 0.14, 21.386], [9.497, 1.882, 19.394], [1.9, 0.314, 17.921], [4.393, 3.626, 22.973], [8.123, 1.696, 17.816], [2.867, 9.056, 17.778], [5.681, 1.88, 23.347], [3.941, 2.279, 15.636], [0.397, 3.628, 21.396], [9.642, 7.131, 22.968], [8.029, 5.251, 17.917], [0.243, 3.556, 19.269], [3.242, 1.874, 23.402], [1.146, 2.288, 16.093], [6.947, -0.044, 17.912], [0.433, 8.882, 23.33], [7.036, 0.347, 14.353], [1.81, 8.878, 21.863], [0.399, 7.126, 21.386], [2.926, 0.131, 21.577], [3.243, 8.876, 23.388], [6.888, 3.582, 17.723], [0.31, 0.212, 19.274], [5.481, 3.574, 19.254], [6.88, 5.25, 19.667], [8.492, 5.386, 23.401], [9.645, 0.132, 22.971], [5.652, 0.138, 21.388], [1.806, 1.878, 21.876], [1.776, 8.912, 16.055], [5.681, 8.879, 23.335], [6.293, 1.626, 16.423], [7.058, 5.38, 21.873], [2.797, 2.065, 17.25], [8.173, 3.631, 21.593], [1.626, 6.883, 17.59], [3.243, 5.381, 23.399], [5.47, 7.206, 19.345], [7.06, 8.882, 21.872], [1.457, 1.934, 19.794], [9.598, 5.447, 19.223], [8.205, 8.876, 18.247], [6.736, 1.873, 19.682], [4.39, 7.125, 22.963], [1.805, 5.375, 21.875], [8.494, 8.881, 23.399], [2.976, 5.414, 18.182], [0.432, 5.382, 23.347], [7.057, 1.882, 21.878], [4.283, 8.877, 19.377], [9.542, 8.769, 19.704], [7.001, 7.137, 18.031], [6.792, 8.877, 19.805], [6.368, 3.801, 14.562], [0.112, 7.018, 14.59], [1.591, 8.832, 19.522], [9.451, 3.541, 17.561], [8.494, 1.88, 23.407], [5.681, 5.379, 23.34], [0.433, 1.878, 23.35], [2.922, 3.627, 21.59], [1.842, 3.769, 17.963], [5.816, -0.125, 15.719], [4.262, 1.898, 18.95], [0.539, 7.67, 16.134], [10.047, 2.95, 15.717], [4.332, 5.433, 19.617], [8.853, 1.586, 15.863], [7.767, 5.07, 14.311], [9.611, 7.517, 17.408], [6.998, 5.729, 16.122], [9.934, 2.549, 13.849], [4.401, -0.211, 17.241], [9.372, 7.908, 13.352], [9.446, -0.036, 17.788], [4.35, 7.059, 17.434], [9.427, 9.5, 14.256], [8.667, 0.509, 12.087], [9.215, 4.656, 15.287], [5.785, 7.064, 16.096], [7.971, 6.906, 13.811], [4.747, 7.943, 12.484], [5.482, 3.18, 15.986], [8.703, 0.67, 13.939], [4.374, 4.059, 17.433]]}, "run_times": ["melt and quench of 2 cells with the learned potential PET-MAD, 64 runs (168 atoms): 2,288 to 5,323 s each on 4 vCPUs (AMD EPYC, Intel Xeon).", "r²SCAN relaxation, 128 runs (168 atoms): 71 to 881 s each on 16 vCPUs (AMD EPYC, Intel Xeon).", "HSE06 single point, 4 runs (168 atoms): 429 to 846 s each on 16 vCPUs (AMD EPYC, Intel Xeon)."]}